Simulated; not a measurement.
{"formula": "C17H19ClO", "space_group": "P-1", "property": "band gap", "method": {"name": "HSE06, without phonons or spin–orbit coupling, but for the values that name the coupling", "program": "dft", "known_error": "In our tests on crystals of molecules or rare-gas atoms, HSE06's gap was 2 to 4.6 eV narrower than our G₀W₀'s and 3.8 narrower than one measured band gap, though 0.3 above one edge of absorption."}, "notes": ["HSE06's band edges were sought on its k-mesh, at points where the ground state's bands lie at or near their edges, and where its own levels pointed to a narrower gap. So a place that symmetry doesn't fix is usually taken from those bands, and is only rough.", "Coordinates of k are in the reciprocal axes of the conventional cell."], "structure": {"cell": {"a": 5.748, "b": 8.551, "c": 15.212, "alpha": 103.21, "beta": 97.66, "gamma": 105.65}, "sites": [["C", "2i", -0.0059, 0.2212, 0.2587], ["C", "2i", 0.0138, 0.5921, 0.1471], ["C", "2i", 0.033, 0.3407, 0.5388], ["C", "2i", 0.0678, 0.4614, 0.6218], ["C", "2i", 0.0745, 0.2051, 0.937], ["C", "2i", 0.0905, 0.5741, 0.8301], ["C", "2i", 0.0886, 0.3966, 0.2441], ["C", "2i", 0.0868, 0.0038, 0.3216], ["C", "2i", 0.1592, 0.0967, 0.709], ["C", "2i", 0.1304, 0.5293, 0.3356], ["C", "2i", 0.1623, 0.1614, 0.3058], ["C", "2i", 0.1808, 0.3716, 0.9168], ["C", "2i", 0.2002, 0.7735, 0.5029], ["C", "2i", 0.2522, 0.8798, 0.7709], ["C", "2i", 0.3283, 0.038, 0.7548], ["C", "2i", 0.3635, 0.6425, 0.378], ["C", "2i", 0.3983, 0.7645, 0.461], ["H", "2i", 0.018, 0.0986, 0.8752], ["H", "2i", 0.0802, 0.7971, 0.0284], ["H", "2i", 0.0813, 0.695, 0.2111], ["H", "2i", 0.1389, 0.6805, 0.8924], ["H", "2i", 0.1875, 0.3381, 0.5053], ["H", "2i", 0.174, 0.5897, 0.1158], ["H", "2i", 0.2161, 0.2203, 0.6972], ["H", "2i", 0.2503, 0.5507, 0.653], ["H", "2i", 0.2187, 0.9578, 0.3576], ["H", "2i", 0.2619, 0.5747, 0.8063], ["H", "2i", 0.2503, 0.4736, 0.9813], ["H", "2i", 0.2264, 0.8673, 0.5679], ["H", "2i", 0.2954, 0.3335, 0.159], ["H", "2i", 0.3389, 0.3677, 0.8843], ["H", "2i", 0.3537, 0.2398, 0.3299], ["H", "2i", 0.3875, 0.8367, 0.8069], ["H", "2i", 0.4187, 0.147, 0.5078], ["H", "2i", 0.5203, 0.1155, 0.7785], ["H", "2i", 0.4825, 0.3656, 0.6543], ["O", "2i", 0.3232, 0.4161, 0.218], ["Cl", "2i", 0.3037, 0.1608, 0.0138]], "relaxed_in": "r²SCAN+rVV10", "starting_structure": "a measured one from the Crystallography Open Database"}, "values": {"band_gap_eV": 5.12, "gap_type": "indirect", "valence_top_at": "zone-boundary point k = (0, 0.5, 0)", "conduction_bottom_at": "Γ", "least_direct_gap_eV": 5.17, "least_direct_gap_at": "near k = (0.49, −0.36, 0.37)", "band_gap_with_spin_orbit_eV": 5.12}, "ground_state": {"method": "r²SCAN+rVV10", "program": "dft", "energy_above_hull_meV_per_atom": 140, "band_gap_eV": 4.36, "magnetic_order": "none"}, "notes_on_the_results": {"notes": ["Spin–orbit coupling doesn't change the gap in r²SCAN on this structure, and so is taken not to change HSE06's."]}, "run_times": {"this_property": ["HSE06 single point with band energies (76 atoms, 12 k-points, bands at 10 k-points): 35 s on 32 vCPUs (AMD EPYC).", "r²SCAN single point, 2 runs (76 atoms): 9 s (16 k-points) and 25 s (80 k-points) on 16 vCPUs (AMD EPYC).", "r²SCAN single point with band energies, 3 runs (76 atoms, 16 k-points): from 13 s (bands at 15 k-points) to 29 s (bands at 81 k-points) on 16 vCPUs (AMD EPYC), summing to 71 s.", "r²SCAN+SOC single point with band energies (76 atoms, 16 k-points, with a search for the band edges over many further k-points): 27 s on 16 vCPUs (AMD EPYC).", "Together these used 54 vCPU-minutes.", "Of these, the runs added for a study of the band edges with spin–orbit coupling (methods run: r²SCAN, r²SCAN+SOC) used 35 vCPU-minutes.", "A calculation may also rest on runs that weren't added for it."]}}